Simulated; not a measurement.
{"material": "amorphous Al₁O₁.₀₉N₀.₂₇ on Si", "family": "amorphous insulators on silicon, germanium and other cubic channels", "design": {"channel": "Si", "host": "Al", "guest": null, "share": 0.1, "nitrogen": 0.2}, "what": "one periodic stack of amorphous Al₁O₁.₀₉N₀.₂₇ and Si(001), with two interfaces", "formula": "Al59N19O76Si88", "method": "A stack is periodic, with two abrupt interfaces on Si(001), and has no native oxide, interlayer, hydrogen or fixed charge. The insulator has just enough extra anions to take the electrons of the faces' cut bonds. The insulator was melted and quenched between the faces by the learned potential PET-MAD, with every mass set to 25 u, under restraints that keep the channel whole, its back bonds free of anions, the anions apart and the film unpolarised. Then r²SCAN relaxed it for up to about eight steps at one k-point, with the channel's inner planes held, and lined up the two sides by the potentials at their atoms. The insulator's edges are medians over 6 cells of the glass alone, which PET-MAD quenched and r²SCAN relaxed. They are from PBE0 with 1/ε∞ of exact exchange, in one snapshot of PET-MAD's zero-point and 300 K vibrations. The channel's edges are HSE06's at r²SCAN's lattice, with the valence edge raised as spin–orbit coupling raises r²SCAN's. The code is our DFT code, but for the channel's lattice and spin–orbit shift and the glass's ε∞, which are VASP's.", "check_against_measurements": {"summary": "This method failed its check, against internal photoemission from one group on 12 channels and photoemission from seven groups on silicon. Between channels, a change in the insulator's conduction edge over the channel's valence edge was 0.68 eV off (root mean square), where 0.5 was allowed and predicting no change gives 0.70. A change of insulator was 0.69 eV off for electrons, against 0.64, and 0.87 for holes, against 0.92. Without silica, both were about twice as far off as predicting no change. Against internal photoemission, the conduction edges of insulators other than silica lay 0.5 eV too low on silicon, on average, and 0.5 eV too high on germanium. Barriers for holes were 0.7 eV too high on average, and Al₂O₃'s and HfO₂'s on silicon 0.9 to 2.3 eV too high. Nine of the alloy channels weren't compared, SiGe among them. The channel's gap, which the barrier for electrons subtracts, is unchecked, as are the density, the permittivity and the bonds.", "properties": {}}, "caveats": ["The potential feels no long-range field, and it sets where the ions near the interface end up, and so the interface's dipole. Melting eight pairs again in r²SCAN moved their mean barriers by up to 0.7 eV, and the standard errors leave that out.", "A stack has a gap if r²SCAN gives it over 0.3 eV at its one k-point. The others are averaged in, and the mean is unsound if they are the majority.", "By our own rule, a cell is partly crystallised if its cations' strongest Bragg peak is over half a perfect crystal's. Glassy ones have 0.15 to 0.4 of it, and some lie between.", "The hybrid's gaps of these glasses can miss those of real films by about 2 eV either way. Silica's is 9.9 eV against a measured 8.9 (Afanas'ev and Stesmans, 2000)."], "why_null": "On silicon, melts by this potential put the conduction edges of Al₂O₃, AlN and ZrO₂ 0.9 to 1.7 eV below those from internal photoemission, so such melts' barriers are left null where the cations are mostly Al or mostly Zr.", "against_photoemission": "This very pair wasn't compared. In the check's Al₂O₃ on Si, the insulator's conduction edge over the channel's valence edge is 1.37 eV below the median of 4 series of measurements (whose values span 0.6 eV), and the barrier for holes is 1.87 eV above the median of 6 series of measurements (whose values span 1.0 eV). Nitrogen moves the valence edge, and this design may miss by another amount.", "this_stack": {"electron_barrier_ev": null, "hole_barrier_ev": null, "r2scan_gap_at_one_k_point_ev": 1.089}, "mean_of_all_stacks": {"electron_barrier_ev": null, "hole_barrier_ev": null, "percent_with_a_gap": 70.0}, "partly_crystallised": false, "strongest_bragg_peak_of_the_cations": 0.189, "mean_atom_of_the_channel_faces": {"bonds_to_insulator_anions": 2.0, "bonds_to_insulator_cations": 0.062, "bonds_along_the_face": 0.0, "share_with_under_four_bonds": 0.0}, "largest_force_left_ev_angstrom": 0.072, "quench_ps": 13.8, "structure_from_learned_potential": {"lattice_angstrom": [[10.88, 0.0, 0.0], [0.0, 10.88, 0.0], [0.0, 0.0, 31.652]], "sites_fractional": [["Si", 0.9799, 0.9914, 0.4251], ["Si", 0.2829, 0.2907, 0.4333], ["Si", 0.0188, 0.5354, 0.429], ["Si", 0.2232, 0.7421, 0.428], ["Si", 0.5191, 0.0324, 0.4301], ["Si", 0.73, 0.2322, 0.4255], ["Si", 0.4674, 0.5204, 0.4385], ["Si", 0.7796, 0.7839, 0.4281], ["Si", 0.1245, 0.3799, 0.3908], ["Si", 0.3774, 0.1399, 0.3882], ["Si", 0.1224, 0.8824, 0.3847], ["Si", 0.3668, 0.6334, 0.3862], ["Si", 0.6192, 0.3961, 0.3934], ["Si", 0.8688, 0.127, 0.3825], ["Si", 0.6238, 0.882, 0.3885], ["Si", 0.8775, 0.6363, 0.3851], ["Si", 0.0031, 0.2537, 0.3448], ["Si", 0.2546, 0.0074, 0.345], ["Si", 0.0044, 0.7538, 0.3418], ["Si", 0.2489, 0.4999, 0.3443], ["Si", 0.5052, 0.2622, 0.3455], ["Si", 0.7468, 0.998, 0.3421], ["Si", 0.5012, 0.753, 0.3451], ["Si", 0.7499, 0.503, 0.3457], ["Si", 0.125, 0.125, 0.3008], ["Si", 0.375, 0.375, 0.3008], ["Si", 0.125, 0.625, 0.3008], ["Si", 0.375, 0.875, 0.3008], ["Si", 0.625, 0.125, 0.3008], ["Si", 0.875, 0.375, 0.3008], ["Si", 0.625, 0.625, 0.3008], ["Si", 0.875, 0.875, 0.3008], ["Si", 0.0, 0.0, 0.2578], ["Si", 0.25, 0.25, 0.2578], ["Si", 0.0, 0.5, 0.2578], ["Si", 0.25, 0.75, 0.2578], ["Si", 0.5, 0.0, 0.2578], ["Si", 0.75, 0.25, 0.2578], ["Si", 0.5, 0.5, 0.2578], ["Si", 0.75, 0.75, 0.2578], ["Si", 0.125, 0.375, 0.2148], ["Si", 0.375, 0.125, 0.2148], ["Si", 0.125, 0.875, 0.2148], ["Si", 0.375, 0.625, 0.2148], ["Si", 0.625, 0.375, 0.2148], ["Si", 0.875, 0.125, 0.2148], ["Si", 0.625, 0.875, 0.2148], ["Si", 0.875, 0.625, 0.2148], ["Si", 0.0, 0.25, 0.1719], ["Si", 0.25, 0.0, 0.1719], ["Si", 0.0, 0.75, 0.1719], ["Si", 0.25, 0.5, 0.1719], ["Si", 0.5, 0.25, 0.1719], ["Si", 0.75, 0.0, 0.1719], ["Si", 0.5, 0.75, 0.1719], ["Si", 0.75, 0.5, 0.1719], ["Si", 0.125, 0.125, 0.1289], ["Si", 0.375, 0.375, 0.1289], ["Si", 0.125, 0.625, 0.1289], ["Si", 0.375, 0.875, 0.1289], ["Si", 0.625, 0.125, 0.1289], ["Si", 0.875, 0.375, 0.1289], ["Si", 0.625, 0.625, 0.1289], ["Si", 0.875, 0.875, 0.1289], ["Si", 0.0057, 0.9961, 0.0836], ["Si", 0.2569, 0.2444, 0.0844], ["Si", 0.0088, 0.4931, 0.0873], ["Si", 0.2484, 0.752, 0.0868], ["Si", 0.5093, 0.994, 0.085], ["Si", 0.7513, 0.2485, 0.0853], ["Si", 0.5057, 0.4943, 0.0847], ["Si", 0.7557, 0.7446, 0.0842], ["Si", 0.1362, 0.3754, 0.0421], ["Si", 0.3927, 0.1251, 0.0417], ["Si", 0.1346, 0.8739, 0.039], ["Si", 0.3708, 0.6206, 0.0468], ["Si", 0.6333, 0.3718, 0.0393], ["Si", 0.8788, 0.1242, 0.0418], ["Si", 0.6329, 0.8658, 0.0387], ["Si", 0.8899, 0.6175, 0.0446], ["Si", 0.9917, 0.27, 0.002], ["Si", 0.2994, 0.9756, 0.9994], ["Si", 0.0224, 0.7244, 0.9982], ["Si", 0.238, 0.5227, 0.9977], ["Si", 0.5277, 0.2328, 0.9929], ["Si", 0.7335, 0.0228, 0.9981], ["Si", 0.4788, 0.7482, 0.0021], ["Si", 0.7872, 0.4777, 0.0], ["O", 0.4532, 0.8746, 0.7237], ["Al", 0.7125, 0.9205, 0.9052], ["O", 0.6585, 0.2577, 0.579], ["Al", 0.9924, 0.8456, 0.7221], ["Al", 0.4011, 0.9875, 0.5241], ["O", 0.7379, 0.1438, 0.8181], ["O", 0.0392, 0.1776, 0.5449], ["Al", 0.004, 0.2976, 0.7431], ["Al", 0.3543, 0.5283, 0.6852], ["O", 0.7331, 0.7145, 0.4692], ["N", 0.5832, 0.7678, 0.6367], ["O", 0.0412, 0.8151, 0.6693], ["O", 0.8155, 0.9278, 0.6744], ["O", 0.3799, 0.3976, 0.4475], ["O", 0.488, 0.2885, 0.9476], ["Al", 0.0363, 0.0776, 0.8682], ["Al", 0.7743, 0.3752, 0.5878], ["Al", 0.8242, 0.4039, 0.493], ["N", 0.1935, 0.1638, 0.8629], ["O", 0.3021, 0.4945, 0.9525], ["O", 0.6128, 0.7979, 0.9175], ["O", 0.7926, 0.9859, 0.9506], ["Al", 0.2466, 0.5338, 0.5812], ["Al", 0.9028, 0.5057, 0.643], ["Al", 0.482, 0.8464, 0.8831], ["Al", 0.6717, 0.6074, 0.6387], ["N", 0.5341, 0.5079, 0.8903], ["Al", 0.5324, 0.3324, 0.8966], ["O", 0.1147, 0.4524, 0.5598], ["N", 0.3662, 0.3686, 0.5638], ["Al", 0.2969, 0.312, 0.6166], ["Al", 0.928, 0.8513, 0.8348], ["O", 0.055, 0.0578, 0.4625], ["N", 0.9816, 0.6931, 0.5445], ["O", 0.9748, 0.0747, 0.6492], ["O", 0.2479, 0.2396, 0.4825], ["O", 0.438, 0.8327, 0.5422], ["Al", 0.9625, 0.9174, 0.6324], ["O", 0.838, 0.8585, 0.6017], ["Al", 0.2435, 0.7366, 0.7514], ["O", 0.6234, 0.2963, 0.6853], ["O", 0.1289, 0.4302, 0.8196], ["N", 0.9206, 0.3503, 0.6218], ["Al", 0.9081, 0.569, 0.7169], ["O", 0.3316, 0.9439, 0.8741], ["Al", 0.1199, 0.7574, 0.5676], ["Al", 0.1377, 0.0801, 0.5822], ["O", 0.1241, 0.6341, 0.4434], ["N", 0.7712, 0.5342, 0.6835], ["Al", 0.7354, 0.2466, 0.7231], ["O", 0.478, 0.1233, 0.5468], ["O", 0.0757, 0.9999, 0.915], ["Al", 0.5158, 0.1763, 0.6736], ["O", 0.6367, 0.9531, 0.5788], ["O", 0.6639, 0.2436, 0.8834], ["Al", 0.6443, 0.6306, 0.9271], ["O", 0.8903, 0.4001, 0.5449], ["O", 0.821, 0.6048, 0.6082], ["Al", 0.3463, 0.2241, 0.5328], ["Al", 0.9465, 0.9146, 0.9334], ["Al", 0.9706, 0.3305, 0.9213], ["N", 0.0677, 0.9527, 0.8275], ["O", 0.7407, 0.6339, 0.8794], ["O", 0.8843, 0.3675, 0.9793], ["N", 0.798, 0.8798, 0.7976], ["O", 0.685, 0.3762, 0.7536], ["N", 0.9394, 0.4597, 0.7602], ["Al", 0.1333, 0.1284, 0.5014], ["Al", 0.0831, 0.0282, 0.775], ["O", 0.6748, 0.7112, 0.5507], ["N", 0.9419, 0.667, 0.8258], ["Al", 0.8672, 0.0663, 0.6987], ["O", 0.6325, 0.4693, 0.6065], ["O", 0.9703, 0.0016, 0.7357], ["Al", 0.7848, 0.4576, 0.7862], ["O", 0.7369, 0.5455, 0.9592], ["Al", 0.5945, 0.1065, 0.5861], ["Al", 0.3778, 0.6748, 0.8357], ["Al", 0.6144, 0.6027, 0.845], ["O", 0.361, 0.7067, 0.8909], ["Al", 0.711, 0.0151, 0.7829], ["Al", 0.642, 0.6265, 0.5017], ["Al", 0.5866, 0.1229, 0.8455], ["O", 0.6957, 0.4794, 0.5073], ["N", 0.9491, 0.7735, 0.957], ["N", 0.2958, 0.6884, 0.694], ["Al", 0.0877, 0.2804, 0.8361], ["O", 0.9617, 0.4915, 0.4766], ["O", 0.2564, 0.6603, 0.5433], ["Al", 0.3689, 0.7133, 0.5069], ["O", 0.3259, 0.4256, 0.726], ["Al", 0.2921, 0.2628, 0.7283], ["Al", 0.2364, 0.0502, 0.907], ["Al", 0.4318, 0.0165, 0.7511], ["Al", 0.1406, 0.6847, 0.6641], ["O", 0.1332, 0.2705, 0.7078], ["Al", 0.0002, 0.5356, 0.5308], ["O", 0.8809, 0.8887, 0.4424], ["O", 0.902, 0.7172, 0.7384], ["N", 0.1513, 0.2282, 0.6158], ["O", 0.5274, 0.7419, 0.8385], ["O", 0.9716, 0.475, 0.9013], ["O", 0.3894, 0.8593, 0.9839], ["Al", 0.2406, 0.9188, 0.8275], ["N", 0.2538, 0.0682, 0.5384], ["N", 0.9525, 0.2281, 0.8716], ["Al", 0.7967, 0.2578, 0.8529], ["O", 0.2906, 0.0376, 0.7897], ["O", 0.7236, 0.0873, 0.7322], ["O", 0.5871, 0.9872, 0.8775], ["O", 0.5065, 0.6489, 0.9628], ["N", 0.483, 0.6113, 0.4829], ["Al", 0.2735, 0.4575, 0.7834], ["O", 0.1728, 0.5944, 0.7662], ["O", 0.1368, 0.8579, 0.7483], ["O", 0.0904, 0.918, 0.5905], ["O", 0.1283, 0.6199, 0.9883], ["Al", 0.0201, 0.2336, 0.6596], ["O", 0.6267, 0.1331, 0.4421], ["O", 0.2817, 0.7973, 0.4709], ["Al", 0.8358, 0.7257, 0.5697], ["N", 0.8936, 0.2374, 0.7053], ["O", 0.5454, 0.037, 0.7928], ["O", 0.6061, 0.0688, 0.6429], ["N", 0.4037, 0.1447, 0.7142], ["Al", 0.6976, 0.9164, 0.6351], ["O", 0.4558, 0.2217, 0.8529], ["O", 0.0496, 0.1962, 0.7862], ["O", 0.8155, 0.2726, 0.4649], ["O", 0.7, 0.5982, 0.7932], ["Al", 0.523, 0.3564, 0.5907], ["Al", 0.5672, 0.8083, 0.5762], ["O", 0.1672, 0.6635, 0.6112], ["Al", 0.0333, 0.3152, 0.5776], ["O", 0.2943, 0.7807, 0.8043], ["O", 0.0226, 0.5681, 0.6759], ["O", 0.2903, 0.2879, 0.7851], ["O", 0.6274, 0.1206, 0.9839], ["Al", 0.4601, 0.7639, 0.6841], ["Al", 0.4057, 0.5792, 0.9231], ["Al", 0.0423, 0.5548, 0.797], ["O", 0.0513, 0.2361, 0.9562], ["O", 0.3857, 0.5368, 0.8104], ["O", 0.2873, 0.056, 0.9569], ["O", 0.806, 0.417, 0.8384], ["Al", 0.8794, 0.5593, 0.869], ["O", 0.2954, 0.4705, 0.6356], ["O", 0.4471, 0.2583, 0.6305], ["Al", 0.3207, 0.1794, 0.8251], ["Al", 0.8096, 0.7208, 0.7865], ["Al", 0.635, 0.4517, 0.7042], ["O", 0.4534, 0.9896, 0.4729], ["O", 0.5188, 0.5586, 0.6857], ["O", 0.8648, 0.911, 0.8829]]}, "structure_after_r2scan": {"lattice_angstrom": [[10.88, 0.0, 0.0], [0.0, 10.88, 0.0], [0.0, 0.0, 31.652]], "sites_fractional": [["Si", 0.9677, 0.9825, 0.4253], ["Si", 0.2749, 0.2851, 0.4331], ["Si", 0.0141, 0.5324, 0.4281], ["Si", 0.2165, 0.7382, 0.4281], ["Si", 0.5122, 0.0281, 0.4301], ["Si", 0.72, 0.2276, 0.4252], ["Si", 0.4594, 0.5122, 0.4382], ["Si", 0.7731, 0.7721, 0.428], ["Si", 0.1192, 0.3762, 0.3908], ["Si", 0.3717, 0.136, 0.3884], ["Si", 0.1162, 0.8801, 0.3854], ["Si", 0.3618, 0.6307, 0.3867], ["Si", 0.614, 0.3932, 0.3934], ["Si", 0.8621, 0.1237, 0.3833], ["Si", 0.6182, 0.8766, 0.3897], ["Si", 0.874, 0.6322, 0.3841], ["Si", 0.9986, 0.249, 0.3448], ["Si", 0.2503, 0.0037, 0.3449], ["Si", 0.0021, 0.7511, 0.3415], ["Si", 0.2459, 0.4973, 0.3442], ["Si", 0.5012, 0.2587, 0.3455], ["Si", 0.7426, 0.9936, 0.3425], ["Si", 0.4978, 0.7496, 0.345], ["Si", 0.7465, 0.4991, 0.3452], ["Si", 0.125, 0.125, 0.3008], ["Si", 0.375, 0.375, 0.3008], ["Si", 0.125, 0.625, 0.3008], ["Si", 0.375, 0.875, 0.3008], ["Si", 0.625, 0.125, 0.3008], ["Si", 0.875, 0.375, 0.3008], ["Si", 0.625, 0.625, 0.3008], ["Si", 0.875, 0.875, 0.3008], ["Si", 0.0, 0.0, 0.2578], ["Si", 0.25, 0.25, 0.2578], ["Si", 0.0, 0.5, 0.2578], ["Si", 0.25, 0.75, 0.2578], ["Si", 0.5, 0.0, 0.2578], ["Si", 0.75, 0.25, 0.2578], ["Si", 0.5, 0.5, 0.2578], ["Si", 0.75, 0.75, 0.2578], ["Si", 0.125, 0.375, 0.2148], ["Si", 0.375, 0.125, 0.2148], ["Si", 0.125, 0.875, 0.2148], ["Si", 0.375, 0.625, 0.2148], ["Si", 0.625, 0.375, 0.2148], ["Si", 0.875, 0.125, 0.2148], ["Si", 0.625, 0.875, 0.2148], ["Si", 0.875, 0.625, 0.2148], ["Si", 0.0, 0.25, 0.1719], ["Si", 0.25, 0.0, 0.1719], ["Si", 0.0, 0.75, 0.1719], ["Si", 0.25, 0.5, 0.1719], ["Si", 0.5, 0.25, 0.1719], ["Si", 0.75, 0.0, 0.1719], ["Si", 0.5, 0.75, 0.1719], ["Si", 0.75, 0.5, 0.1719], ["Si", 0.125, 0.125, 0.1289], ["Si", 0.375, 0.375, 0.1289], ["Si", 0.125, 0.625, 0.1289], ["Si", 0.375, 0.875, 0.1289], ["Si", 0.625, 0.125, 0.1289], ["Si", 0.875, 0.375, 0.1289], ["Si", 0.625, 0.625, 0.1289], ["Si", 0.875, 0.875, 0.1289], ["Si", 0.0052, 0.9962, 0.084], ["Si", 0.2552, 0.2449, 0.0847], ["Si", 0.006, 0.4951, 0.0874], ["Si", 0.2463, 0.7533, 0.0868], ["Si", 0.5073, 0.9949, 0.0851], ["Si", 0.7504, 0.2488, 0.0855], ["Si", 0.5043, 0.4952, 0.0852], ["Si", 0.7543, 0.7446, 0.0846], ["Si", 0.1323, 0.3749, 0.0426], ["Si", 0.3878, 0.1242, 0.0419], ["Si", 0.1295, 0.8732, 0.0385], ["Si", 0.3672, 0.6188, 0.0475], ["Si", 0.6294, 0.3715, 0.0398], ["Si", 0.8763, 0.1221, 0.0421], ["Si", 0.6292, 0.8643, 0.0391], ["Si", 0.8861, 0.6182, 0.0444], ["Si", 0.9874, 0.2687, 0.0028], ["Si", 0.2936, 0.9744, 0.0002], ["Si", 0.0174, 0.7234, 0.9981], ["Si", 0.2321, 0.5228, 0.9991], ["Si", 0.5237, 0.2311, 0.9948], ["Si", 0.7284, 0.022, 0.9995], ["Si", 0.4729, 0.7479, 0.0032], ["Si", 0.7821, 0.4773, 0.001], ["O", 0.4303, 0.8726, 0.7249], ["Al", 0.7023, 0.9184, 0.9064], ["O", 0.6365, 0.2686, 0.5781], ["Al", 0.9785, 0.8381, 0.7229], ["Al", 0.3878, 0.9805, 0.5233], ["O", 0.7243, 0.1391, 0.819], ["O", 0.0272, 0.1681, 0.5445], ["Al", 0.9883, 0.2922, 0.7426], ["Al", 0.3384, 0.5208, 0.6845], ["O", 0.731, 0.6886, 0.4675], ["N", 0.5586, 0.7657, 0.6371], ["O", 0.027, 0.8083, 0.6704], ["O", 0.7942, 0.9222, 0.6751], ["O", 0.3727, 0.3901, 0.4489], ["O", 0.4817, 0.2867, 0.9495], ["Al", 0.0223, 0.0728, 0.8694], ["Al", 0.7297, 0.4195, 0.5728], ["Al", 0.8201, 0.3992, 0.4929], ["N", 0.1792, 0.1601, 0.8634], ["O", 0.295, 0.4907, 0.9538], ["O", 0.604, 0.7939, 0.9173], ["O", 0.7848, 0.9815, 0.9517], ["Al", 0.2358, 0.5199, 0.5802], ["Al", 0.8808, 0.4845, 0.6411], ["Al", 0.4712, 0.8428, 0.8837], ["Al", 0.6286, 0.597, 0.6416], ["N", 0.5234, 0.5059, 0.8913], ["Al", 0.5208, 0.3311, 0.8983], ["O", 0.1039, 0.4404, 0.5599], ["N", 0.3433, 0.3591, 0.5648], ["Al", 0.2755, 0.301, 0.6176], ["Al", 0.9146, 0.846, 0.8356], ["O", 0.0406, 0.0482, 0.4633], ["N", 0.9694, 0.6812, 0.5457], ["O", 0.9583, 0.0623, 0.6509], ["O", 0.2356, 0.2325, 0.4822], ["O", 0.4262, 0.827, 0.5425], ["Al", 0.9469, 0.9065, 0.633], ["O", 0.8224, 0.8318, 0.6059], ["Al", 0.2303, 0.7332, 0.7516], ["O", 0.6098, 0.2854, 0.6861], ["O", 0.1117, 0.4249, 0.8183], ["N", 0.9211, 0.3355, 0.6244], ["Al", 0.8863, 0.5649, 0.7143], ["O", 0.3192, 0.9408, 0.8744], ["Al", 0.1079, 0.7474, 0.5678], ["Al", 0.1239, 0.0696, 0.5811], ["O", 0.1182, 0.6299, 0.4445], ["N", 0.7494, 0.5286, 0.681], ["Al", 0.7196, 0.2359, 0.7243], ["O", 0.4633, 0.1166, 0.548], ["O", 0.0648, 0.9968, 0.9161], ["Al", 0.4986, 0.1703, 0.6738], ["O", 0.6311, 0.9512, 0.5795], ["O", 0.6511, 0.2422, 0.8839], ["Al", 0.6359, 0.6274, 0.9281], ["O", 0.8851, 0.3906, 0.5445], ["O", 0.7954, 0.5648, 0.6003], ["Al", 0.3302, 0.2163, 0.5329], ["Al", 0.937, 0.9092, 0.9345], ["Al", 0.9603, 0.3275, 0.9224], ["N", 0.054, 0.9483, 0.8283], ["O", 0.7294, 0.6282, 0.8797], ["O", 0.8798, 0.367, 0.9801], ["N", 0.7832, 0.8735, 0.7993], ["O", 0.6706, 0.3697, 0.7538], ["N", 0.9226, 0.4567, 0.7585], ["Al", 0.1205, 0.1205, 0.5009], ["Al", 0.0636, 0.0232, 0.7757], ["O", 0.663, 0.7093, 0.55], ["N", 0.9286, 0.6627, 0.8255], ["Al", 0.8514, 0.0581, 0.6991], ["O", 0.5852, 0.4826, 0.6026], ["O", 0.9522, 0.9924, 0.7368], ["Al", 0.7704, 0.4523, 0.786], ["O", 0.7293, 0.5422, 0.9597], ["Al", 0.5862, 0.1083, 0.5853], ["Al", 0.3646, 0.6709, 0.8365], ["Al", 0.6018, 0.599, 0.8459], ["O", 0.3511, 0.7041, 0.8918], ["Al", 0.6954, 0.0084, 0.7844], ["Al", 0.6324, 0.6198, 0.5026], ["Al", 0.5734, 0.1209, 0.847], ["O", 0.695, 0.4748, 0.5181], ["N", 0.9435, 0.765, 0.9556], ["N", 0.2804, 0.6833, 0.6934], ["Al", 0.0732, 0.2752, 0.8363], ["O", 0.9528, 0.487, 0.4759], ["O", 0.2469, 0.6487, 0.5431], ["Al", 0.3597, 0.7033, 0.5071], ["O", 0.3096, 0.4215, 0.7265], ["Al", 0.2767, 0.2575, 0.7292], ["Al", 0.2245, 0.0477, 0.9077], ["Al", 0.4158, 0.0148, 0.753], ["Al", 0.1217, 0.6747, 0.6634], ["O", 0.1191, 0.2624, 0.7087], ["Al", 0.9944, 0.525, 0.5308], ["O", 0.871, 0.8787, 0.4439], ["O", 0.8832, 0.7112, 0.7378], ["N", 0.1387, 0.2086, 0.6164], ["O", 0.5146, 0.7378, 0.8387], ["O", 0.9614, 0.4701, 0.9008], ["O", 0.3834, 0.8578, 0.9847], ["Al", 0.2274, 0.915, 0.828], ["N", 0.2405, 0.0588, 0.5376], ["N", 0.9397, 0.224, 0.8727], ["Al", 0.7845, 0.2537, 0.8537], ["O", 0.2777, 0.0342, 0.7909], ["O", 0.7061, 0.0776, 0.7334], ["O", 0.5762, 0.9848, 0.8788], ["O", 0.499, 0.6478, 0.9635], ["N", 0.476, 0.5998, 0.484], ["Al", 0.2584, 0.4532, 0.7834], ["O", 0.1586, 0.5911, 0.7657], ["O", 0.1217, 0.8524, 0.7492], ["O", 0.0741, 0.9078, 0.5906], ["O", 0.1257, 0.6215, 0.9883], ["Al", 0.006, 0.2231, 0.6589], ["O", 0.6186, 0.129, 0.4431], ["O", 0.2748, 0.7908, 0.4718], ["Al", 0.8226, 0.7079, 0.5704], ["N", 0.8771, 0.2274, 0.7066], ["O", 0.5304, 0.0322, 0.7946], ["O", 0.5867, 0.065, 0.6421], ["N", 0.3898, 0.1411, 0.7157], ["Al", 0.6798, 0.9107, 0.6358], ["O", 0.4418, 0.2183, 0.8543], ["O", 0.0324, 0.1906, 0.7866], ["O", 0.799, 0.2693, 0.4663], ["O", 0.6861, 0.593, 0.7937], ["Al", 0.4959, 0.3517, 0.5918], ["Al", 0.5567, 0.8077, 0.5752], ["O", 0.1572, 0.6561, 0.611], ["Al", 0.0141, 0.3046, 0.5777], ["O", 0.2805, 0.7762, 0.8049], ["O", 0.9983, 0.5641, 0.6733], ["O", 0.2762, 0.2839, 0.7862], ["O", 0.6245, 0.121, 0.9844], ["Al", 0.4314, 0.7739, 0.6824], ["Al", 0.3963, 0.5776, 0.9246], ["Al", 0.0265, 0.5503, 0.7954], ["O", 0.0452, 0.235, 0.9565], ["O", 0.3692, 0.5332, 0.811], ["O", 0.2796, 0.053, 0.9572], ["O", 0.7945, 0.4119, 0.838], ["Al", 0.8689, 0.5559, 0.8693], ["O", 0.276, 0.4612, 0.636], ["O", 0.4273, 0.2565, 0.6329], ["Al", 0.3077, 0.1755, 0.8262], ["Al", 0.7959, 0.7156, 0.7871], ["Al", 0.621, 0.439, 0.7039], ["O", 0.4475, 0.985, 0.4733], ["O", 0.5047, 0.5407, 0.6833], ["O", 0.8542, 0.9081, 0.8836]]}, "definitions": "The barrier for holes is the channel's valence edge less the insulator's, and that for electrons is the insulator's conduction edge less the channel's. By our own rule, the glass's valence edge passes over one filled level for every 20 anions, which in oxides usually puts it 0.2 to 0.7 eV under the highest, and with nitrogen can put it further. Its conduction edge passes over up to as many empty levels that are spread over fewer than ten atoms.", "run_times": ["r²SCAN and HSE06 on the channel's crystal in our DFT code (8 atoms): 26 s on 16 vCPUs (Intel Xeon).", "melt, quench and vibrations of the glass with PET-MAD, 6 runs (130 atoms): 1,934 to 3,005 s each on 4 vCPUs (AMD EPYC).", "r²SCAN relaxation of the glass in our DFT code, 6 runs (130 atoms): 76 to 394 s each on 16 vCPUs (AMD EPYC, Intel Xeon).", "levels of the glass in our DFT code, once with HSE06 and twice with dielectric-dependent PBE0, 6 runs (130 atoms): 138 to 437 s each on 16 vCPUs (AMD EPYC, Intel Xeon).", "melt and quench of the insulator on the channel with PET-MAD, 10 runs (242 atoms): 604 to 11,287 s each on 16 vCPUs (AMD EPYC, Intel Xeon).", "r²SCAN relaxation of the stack in our DFT code, 10 runs (242 atoms): 94 to 238 s each on 16 vCPUs (AMD EPYC, Intel Xeon)."]}